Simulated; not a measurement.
{"property": "segregation of a dopant, solute or vacancy to a planar fault", "host": "Rh", "host_structure": "fcc", "fault": "intrinsic stacking fault on (1 1 1)", "guest": "Bi on a site of Rh", "series": ["Guests on sites of Rh at the intrinsic stacking fault on (1 1 1) in fcc Rh"], "definition": "A segregation energy is that of the cell with the guest at a site, less that with it at the reference, 12.1 Å from the fault's middle. A negative one means that the fault binds the guest.", "method": "r²SCAN, with plane waves and PAW, in a fixed periodic cell of 132 sites, in which the faults lie 24 Å apart and the guest 9.3 Å from its images. The learned potential PET-MAD, which knows no charge, relaxed 15 starts, with the guest or its neighbours pushed off each site. r²SCAN relaxed every atom, from each ideal site, keeping each start's symmetry. The plane waves faded out smoothly about a cutoff of 450 eV, with Gaussian smearing of 0.2 eV, and energies are taken to zero width. It was relaxed on 4×4×1 k-points, and its energy is on 7×7×2. The DFT code's search for lower electronic states ran on each final structure, on the coarser mesh, and included magnetic ones. PBEsol and RPBE repeated the main sites as single points on r²SCAN's structures, at 360 and 360 eV. The structures were scaled by 0.995 for PBEsol and 1.014 for RPBE, which brings the pure host to that functional's own volume. There is no spin–orbit coupling, and no vibration or temperature. Neighbours are listed out to 3.28 Å, or to 1.22 times the nearest one's distance if that is more.", "known_errors": "No segregation energy has been checked directly. The changes that they imply in an intrinsic fault's energy missed their check against four measured alloys of Cu and Ag, with 5 to 10% of solute: all fell, as measured, but the median error was 75% (8 mJ/m²), and the three of Cu fell too far. Wider or longer cells, or denser k-meshes, moved the energies of ten substitutional solutes in nonmagnetic elemental metals by 0.005 eV (5%) on average, and at most by 0.02. Larger cells weren't tried in compounds. A search with three times the starts and no symmetry changed one of 13 cases drawn at random, none of them an interstitial, by over 0.01 eV. That was Ni in TiN, by 0.06, which can leave its site in several directions. A metal's expansion is an estimate, corrected by the finer mesh's stress and a guessed stiffness, and can differ by 0.05 Å from its relaxed structure's.", "segregation_energy_on_the_site_nearest_the_fault's_middle_eV": {"r2SCAN": -0.107, "PBEsol": -0.095, "RPBE": -0.09}, "agreement": "The methods agree on the sign. They span 0.017, or 17% of their mean size.", "sites": [{"height_ang": -1.11, "segregation_energy_eV": {"r2SCAN": -0.107, "PBEsol": -0.095, "RPBE": -0.09}, "r2SCAN": {"without_the_guest": {"stacking": "hexagonal", "neighbours_ang": "9 Rh at 2.687, 3 Rh at 2.702", "bader_charge_e": -0.01}, "neighbours_ang": "6 Rh at 2.753, 3 Rh at 2.763, 3 Rh at 2.772", "move_off_the_site_ang": 0.02, "bader_charge_e": 0.68, "segregation_on_the_coarser_mesh_eV": -0.15}}, {"height_ang": -3.3, "segregation_energy_eV": {"r2SCAN": -0.015, "PBEsol": -0.009, "RPBE": -0.008}, "r2SCAN": {"without_the_guest": {"stacking": "cubic", "neighbours_ang": "6 Rh at 2.684, 6 Rh at 2.688", "bader_charge_e": 0.01}, "neighbours_ang": "6 Rh at 2.747, 3 Rh at 2.762, 3 Rh at 2.769", "move_off_the_site_ang": 0.01, "bader_charge_e": 0.7, "segregation_on_the_coarser_mesh_eV": -0.043}}, {"height_ang": -5.49, "segregation_energy_eV": {"r2SCAN": 0.036}, "r2SCAN": {"without_the_guest": {"stacking": "cubic", "neighbours_ang": "3 Rh at 2.683, 9 Rh at 2.688", "bader_charge_e": 0.0}, "neighbours_ang": "6 Rh at 2.749, 6 Rh at 2.766", "move_off_the_site_ang": 0.0, "bader_charge_e": 0.68, "segregation_on_the_coarser_mesh_eV": 0.031}}, {"height_ang": -9.88, "segregation_energy_eV": {"r2SCAN": -0.011}, "r2SCAN": {"without_the_guest": {"stacking": "cubic", "neighbours_ang": "12 Rh at 2.688", "bader_charge_e": 0.0}, "neighbours_ang": "6 Rh at 2.748, 6 Rh at 2.765", "move_off_the_site_ang": 0.0, "bader_charge_e": 0.68, "segregation_on_the_coarser_mesh_eV": -0.001}}, {"height_ang": 12.07, "role": "the reference", "stands_at_eV": 0.0, "r2SCAN": {"without_the_guest": {"stacking": "cubic", "neighbours_ang": "12 Rh at 2.688", "bader_charge_e": 0.0}, "neighbours_ang": "6 Rh at 2.749, 6 Rh at 2.766", "move_off_the_site_ang": 0.0, "bader_charge_e": 0.68}}], "change_in_the_fault's_energy_for_each_percent_of_those_sites_mJ_per_m2": {"about": "It's an estimate for dilute guests spread at random, with no segregation. One part sums the energies on the 6 atomic planes of Rh nearest the fault, and is uncertain by about 1.7, from the reference alone. The other is from the fault's own stress, as each per cent changes the lattice by +0.217%, taken as alike along all axes.", "r2SCAN": -7.8, "its_parts": {"from_the_sites": -4.4, "from_the_lattice": -3.4}}, "relaxation_volume_at_the_reference_from_the_cell's_pressure_r2SCAN_ang3": 8.9, "clean_fault_r2SCAN": {"energy_mJ_per_m2": 248, "expansion_along_the_normal_ang": 0.0, "volume_for_each_site_ang3": 13.73}, "perfect_crystal_r2SCAN": {"space_group": "Fm-3m (225)", "unstrained_cell_to_which_the_indices_refer": {"a_ang": 3.801, "b_ang": 3.801, "c_ang": 3.801, "alpha": 90.0, "beta": 90.0, "gamma": 90.0}, "bulk_modulus_at_fixed_shape_and_sites_GPa": 281}, "structures_r2SCAN": {"about": "The atoms are those nearest the guest, in Å from it, with z along the fault's normal.", "cell_ang": [[8.063, -4.655, 0.0], [0.0, 9.311, 0.0], [0.0, 0.0, 24.144]], "at_a_height_of_-1.11_ang": ["Bi 0.000 0.000 0.000", "Rh 1.370 2.388 -0.024", "Rh 2.753 -0.008 -0.024", "Rh -1.383 -2.380 -0.024", "Rh 1.383 -2.380 -0.024", "Rh -2.753 -0.008 -0.024", "Rh -1.370 2.388 -0.024", "Rh 1.391 0.803 2.248", "Rh 0.000 -1.606 2.248", "Rh -1.391 0.803 2.248", "Rh 1.375 0.794 -2.273", "Rh 0.000 -1.587 -2.273", "Rh -1.375 0.794 -2.273", "Rh -2.687 -1.551 2.207", "Rh 2.687 -1.551 2.207", "Rh 0.000 3.102 2.207", "Rh -2.686 -1.551 -2.226", "Rh 2.686 -1.551 -2.226", "Rh 0.000 3.102 -2.226", "Rh 0.000 0.000 4.399", "Rh 4.024 2.323 -0.021", "Rh 0.000 -4.646 -0.021", "Rh -4.024 2.323 -0.021", "Rh 1.348 -3.886 2.207", "Rh -2.691 3.110 2.207", "Rh 1.343 -3.888 -2.231", "Rh -2.695 3.107 -2.231", "Rh -1.346 -0.777 -4.424", "Rh 0.000 1.554 -4.424", "Rh 1.346 -0.777 -4.424"], "at_the_reference": ["Bi 0.000 0.000 0.000", "Rh 1.375 2.381 0.000", "Rh 2.749 0.000 0.000", "Rh -1.375 -2.381 0.000", "Rh 1.375 -2.381 0.000", "Rh -2.749 0.000 0.000", "Rh -1.375 2.381 0.000", "Rh 1.376 0.794 -2.264", "Rh -1.376 -0.794 2.264", "Rh 1.376 -0.794 2.264", "Rh 0.000 -1.589 -2.264", "Rh 0.000 1.589 2.264", "Rh -1.376 0.794 -2.264", "Rh 2.685 1.550 2.203", "Rh -2.685 -1.550 -2.203", "Rh 0.000 -3.100 2.203", "Rh 2.685 -1.550 -2.203", "Rh -2.685 1.550 2.203", "Rh 0.000 3.100 -2.203", "Rh 4.032 2.328 0.000", "Rh 0.000 4.655 0.000", "Rh 4.032 -2.328 0.000", "Rh 2.697 -3.107 2.208", "Rh 1.343 -3.889 -2.208", "Rh -1.343 3.889 2.208", "Rh -2.697 3.107 -2.208", "Rh 1.345 0.777 4.414", "Rh -1.345 -0.777 -4.414", "Rh 0.000 -1.553 4.414", "Rh 1.345 -0.777 -4.414"]}, "run_times": ["r²SCAN relaxation of the perfect crystal, in the DFT code (1 atoms): 13 s on 8 vCPUs (AMD EPYC).", "r²SCAN relaxation of a fault, with single points of it and of the perfect crystal, in the DFT code (11 atoms): 267 s on 16 vCPUs (AMD EPYC).", "a search of a guest's sites and forms on the learned potential PET-MAD (132 atoms): 70 s on 16 vCPUs (AMD EPYC).", "r²SCAN runs of the wide cell without a guest, in the DFT code, 2 runs (132 atoms): 100 to 260 s each on 16 vCPUs (AMD EPYC, Intel Xeon).", "r²SCAN relaxation and single point of a guest at one site, in the DFT code, 5 runs (132 atoms): 1,127 to 2,297 s each on 16 vCPUs (AMD EPYC, Intel Xeon).", "PBEsol search for the perfect crystal's volume, in the DFT code (1 atoms): 7 s on 8 vCPUs (AMD EPYC).", "PBEsol single points on r²SCAN's structures, in the DFT code, 3 runs (132 atoms): 395 to 777 s each on 16 vCPUs (AMD EPYC, Intel Xeon).", "RPBE search for the perfect crystal's volume, in the DFT code (1 atoms): 8 s on 8 vCPUs (AMD EPYC).", "RPBE single points on r²SCAN's structures, in the DFT code, 3 runs (132 atoms): 363 to 1,090 s each on 16 vCPUs (AMD EPYC, Intel Xeon)."]}